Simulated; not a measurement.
{"formula": "CsRb2UF6", "space_group": "R3", "property": "band gap", "method": {"name": "HSE06, without phonons or spin–orbit coupling", "program": "dft", "known_error": "We have no test on such magnets, and in our tests on four magnetic dioxides of actinides HSE06 missed the measured gap by 0.3 eV on average."}, "notes": ["The least direct gap is taken within one spin.", "Spin–orbit coupling, which is left out, splits a partly filled f shell, and may change this gap markedly.", "Coordinates of k are in the reciprocal axes of the conventional cell.", "The remaining notes are on the crystal's structure and ground state.", "The ground state's moments on uranium are the spins alone, without the orbital moments that spin–orbit coupling brings. The real moments on uranium, and their order, may be quite different, or they may vanish.", "r²SCAN+U can choose the wrong magnetic order, or give one to a crystal that really has none."], "caution": "The crystal's structure or ground state is in some doubt; see the notes after the results.", "structure": {"cell": {"a": 6.943, "c": 17.463}, "sites": [["Cs", "3a", 0, 0, 0], ["Rb", "3a", 0, 0, 0.2225], ["Rb", "3a", 0, 0, 0.7322], ["U", "3a", 0, 0, 0.5125], ["F", "9b", 0.0583, 0.3476, 0.1181], ["F", "9b", 0.0866, 0.6745, 0.2676]], "relaxed_in": "r²SCAN+U (U = 1 eV on uranium)", "starting_structure": "a calculated one from the Alexandria database"}, "values": {"band_gap_eV": 1.39, "gap_type": "indirect, but nearly direct", "valence_top_at": "zone-boundary point k = (0, 0.5, 1)", "conduction_bottom_at": "Γ", "least_direct_gap_eV": 1.41, "least_direct_gap_at": "Γ", "band_gap_with_spin_orbit_eV": null, "sizes_of_the_largest_moments_within_atomic_spheres_μB": {"U": 2.47}}, "ground_state": {"method": "r²SCAN+U", "program": "dft", "energy_above_hull_meV_per_atom": 45, "band_gap_eV": 0.72, "band_gap_with_spin_orbit_eV": 0.51, "magnetic_order": "ferromagnetic", "kind_of_order_is_decided_in_this_method": false}, "notes_on_the_results": {"notes": ["Both edges belong to the majority spin.", "HSE06 with spin–orbit coupling isn't set up here for magnets. The change that the coupling makes in r²SCAN+U would leave a gap of 1.18 eV, but what it does to this partly filled shell there needn't hold in HSE06.", "The remaining notes are on the crystal's structure and ground state.", "The crystal's relaxation began in space group P1 with 10 atoms in the primitive cell, and ended within 0.03 Å of the higher symmetry of space group R3.", "The magnetic order is undecided, since the lowest states are too close to rank with confidence."]}, "run_times": {"this_property": ["HSE06 single point with band energies, 2 runs (10 atoms, 3×3×3 k-mesh, bands at 10 k-points, spin-polarised): 3.1 to 4.9 min each on 16 vCPUs.", "PBEsol+U single point, 2 runs (10 atoms, 12 k-points, spin-polarised): 7 to 36 s each on 4 vCPUs (AMD EPYC).", "PBEsol+U search for the lowest filling of the orbitals (10 atoms, 12 k-points, spin-polarised, light settings): 36 s on 4 vCPUs (AMD EPYC).", "Together these used 2.2 vCPU-hours."]}}